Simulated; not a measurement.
{"formula": "Sr2MnO3F", "space_group": "P4/nmm", "property": "relaxed structure and formation energy", "method": {"name": "r²SCAN+U (U = 1.7 eV on Mn)", "program": "dft", "known_error": "On oxides and halides with a U in our tests, it missed measured formation enthalpies by 0.03 eV per atom and volumes by 1% on average. Its competing phases and elements may have used any of our builds. Put on one zero, their energies agreed within 0.13 meV per atom in nine of ten, but about one magnetic run in fifty ended in another state."}, "notes": ["A learned potential took the relaxation's first steps, and DFT finished it. No distortion of lower symmetry was looked for, except any that an order of spins or orbitals brings, so the crystal may be unstable against one.", "The hull is built from a list of measured and predicted phases of these elements, in the same method. Most of those were relaxed by a learned potential and then loosely by DFT, which in a few left the potential's cell as it was.", "The energies of the metals with a U, and of O₂, F₂ and Cl₂, each have a shift that is fitted to measured formation enthalpies.", "In our tests on fluorides of Cr and Co, the method favoured the metal's higher valence by about 0.2 eV per metal atom, which bears on the energy above the hull.", "A label such as Sr1 counts that element's sites, in the structure's order.", "The formation energy is relative to fcc Sr (ferromagnetic in r²SCAN, unlike the real metal; the moments lower that metal by about 8 meV per Sr atom), Mn's fitted energy, O₂'s fitted energy and F₂'s fitted energy.", "Our list of phases has no other structure of this formula, so none was compared.", "Its gap is called direct or indirect in the zone of the magnetic cell, which is twice as large as the crystal's primitive cell and folds its bands.", "In our tests on oxides, the gap in r²SCAN with a U missed measured ones by 0.5 eV on average, and was about as often too wide as too narrow.", "r²SCAN+U can choose the wrong magnetic order, or give one to a crystal that really has none."], "caution": "Some of these results are doubtful; see the notes after them.", "values": {"formation_energy_eV_per_atom": -3.01, "energy_above_hull_meV_per_atom": 27, "band_gap_eV": 1.32, "gap_is_direct": false, "least_direct_gap_eV": 1.47, "density_g_per_cm3": 5.11, "volume_Å3_per_atom": 13.79, "magnetic_order": "antiferromagnetic", "kind_of_order_is_decided_in_this_method": false, "net_moment_μB_per_formula_unit": 0.0, "dimensions_of_bonding": 3, "is_polar": false, "nearest_neighbours_Å": {"Mn–O": 1.91, "Sr–O": 2.46, "Sr–F": 2.5}, "neighbours": {"Sr1": "9 O (1 at 2.46, 4 at 2.68 and 4 at 2.84 Å)", "Sr2": "5 F (1 at 2.50 and 4 at 2.79 Å) and 4 O at 2.51 Å", "Mn": "5 O (4 at 1.91 and 1 at 2.04 Å) and 1 F at 2.74 Å [MnO₅ square pyramid]", "O1": "1 Mn at 2.04 Å and 5 Sr (1 at 2.46 and 4 at 2.68 Å)", "O2": "2 Mn at 1.91 Å (162° apart) and 4 Sr (2 at 2.51 and 2 at 2.84 Å)", "F": "5 Sr (1 at 2.50 and 4 at 2.79 Å) and 1 Mn at 2.74 Å"}, "shortest_distances_of_other_pairs_Å": {"Sr–Mn": 3.23, "Sr–Sr": 3.78, "Mn–Mn": 3.78}, "lowest_mixture_of_other_formulas": [{"formula": "Sr4Mn2O7", "space_group": "P2_1/c", "share_of_atoms": 0.464, "formation_energy_eV_per_atom": -2.769, "structure_is_by_analogy": true}, {"formula": "Sr2Mn2O5", "space_group": "Pbam", "share_of_atoms": 0.321, "formation_energy_eV_per_atom": -2.611, "structure_is_from": "the Materials Project"}, {"formula": "SrF2", "space_group": "Fm-3m", "share_of_atoms": 0.214, "formation_energy_eV_per_atom": -4.254, "structure_is_from": "the Materials Project"}], "energy_above_that_mixture_meV_per_atom": 27}, "structure": {"origin_choice": 2, "cell": {"a": 3.779, "c": 13.513}, "sites": [["Sr", "2c", 0.25, 0.25, 0.0989], ["Sr", "2c", 0.25, 0.25, 0.3783], ["Mn", "2c", 0.25, 0.25, 0.7662], ["O", "2c", 0.25, 0.25, 0.9172], ["O", "4f", 0.75, 0.25, 0.2558], ["F", "2c", 0.25, 0.25, 0.5632]], "relaxed_in": "r²SCAN+U (U = 1.7 eV on Mn)", "before_relaxation": {"source": "a calculated one from the Open Quantum Materials Database", "space_group": "P4/nmm", "origin_choice": 2, "cell": {"a": 3.834, "c": 13.018}, "sites": [["Sr", "2c", 0.25, 0.25, 0.1015], ["Sr", "2c", 0.25, 0.25, 0.3793], ["Mn", "2c", 0.25, 0.25, 0.7647], ["O", "2c", 0.25, 0.25, 0.9186], ["O", "4f", 0.75, 0.25, 0.2572], ["F", "2c", 0.25, 0.25, 0.5667]]}}, "notes_on_the_results": {"notes": ["The lowest orders lie so close that the rougher and the final runs rank them differently, so the kind of order isn't decided.", "Through its 9 O, Sr1 shares faces with 5 Sr and 4 Mn, edges with 4 Sr, and corners with 8 Sr and 1 Mn. Through its 4 O and 5 F, Sr2 shares faces with 5 Sr and 4 Mn, edges with 4 Sr, and corners with 8 Sr and 1 Mn. Through its 5 O and 1 F, Mn shares faces with 8 Sr, and corners with 2 Sr and 4 Mn (Mn–O–Mn 162°).", "Occupations of the d shells' natural orbitals, out of 1 for each spin, with U = 1.7 eV on Mn: Mn, majority 0.99 × 3, 0.97, 0.40 and minority 0.26, 0.18, 0.11, 0.10 × 2.", "The electrons with a U may settle in several states, and this is the lowest that a search found in this cell."]}, "run_times": {"relaxation_and_ground_state": ["The learned potential PET-OMat, first guess at the structure, which DFT may not use (14 atoms): 16 s on 4 vCPUs (Intel Xeon).", "r²SCAN+U single point, 6 runs (spin-polarised): from 12 s (14 atoms, 50 k-points) to 28 s (14 atoms, 128 k-points, light settings) on 4 vCPUs (AMD EPYC), summing to 2.0 min.", "r²SCAN+U single point, 7 runs (spin-polarised): from 8 s (28 atoms, 64 k-points, light settings) to 44 s (28 atoms, 256 k-points) on 16 vCPUs (AMD EPYC), summing to 2.1 min.", "r²SCAN+U search for the lowest filling of the orbitals, 2 runs (spin-polarised, light settings): 17 s (28 atoms, 8 k-points) and 23 s (14 atoms, 16 k-points) on 4 vCPUs (AMD EPYC).", "r²SCAN+U relaxation, 3 runs (spin-polarised, 6 steps): from 16 s (14 atoms, 196 k-points) to 27 s (14 atoms, 486 k-points) on 16 vCPUs (AMD EPYC), summing to 68 s.", "r²SCAN+U single point with band energies, 2 runs (28 atoms, 256 k-points, spin-polarised): 46 s (bands at 15 k-points) and 56 s (bands at 39 k-points) on 16 vCPUs (AMD EPYC).", "Together these used 91 vCPU-minutes."]}}